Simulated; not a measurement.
{"formula": "CaCuSn", "space_group": "Imm2", "property": "relaxed structure and formation energy", "method": {"name": "r²SCAN", "program": "dft", "known_error": "On alloys and other crystals with few anions or none in our tests, it missed measured formation enthalpies by 0.05 eV per atom and volumes by 1.5% on average. Its competing phases and elements may have used one too. Put on one zero, their energies agreed within 0.13 meV per atom in nine of ten, but about one magnetic run in fifty ended in another state."}, "notes": ["A learned potential took the relaxation's first steps, and DFT finished it. No distortion of lower symmetry was looked for, except any that an order of spins or orbitals brings, so the crystal may be unstable against one.", "The values with spin–orbit coupling rest on a further run, with no atom moved. All the others leave it out.", "The hull is built from a list of measured and predicted phases of these elements, in the same method. Most of those were relaxed by a learned potential and then loosely by DFT, which in a few left the potential's cell as it was.", "In our tests the cohesive energies of 22 transition metals missed by 0.4 eV per atom on average, and a compound carries its elements' errors in proportion.", "The states at the Fermi level are averaged over about 0.1 eV.", "A label such as Ca1 counts that element's sites, in the structure's order.", "The formation energy is relative to fcc Ca, fcc Cu and grey Sn.", "r²SCAN puts grey tin, the reference for Sn, about 0.1 eV per atom too far below white tin, the metal (against the real difference in Mehl et al., arXiv:2010.07168). So a metal's formation energy can be about 0.1 eV too high for each Sn atom, as our fit to measured intermetallics also finds, with a wide scatter. That changes its energy above the hull only where elemental Sn is a competing phase."], "values": {"formation_energy_eV_per_atom": -0.496, "energy_above_hull_meV_per_atom": 4, "cohesive_energy_eV_per_atom": 3.58, "band_gap_eV": 0.0, "states_at_fermi_level_per_eV_per_atom": 0.34, "unenhanced_sommerfeld_coefficient_mJ_per_K2_per_mol_of_atoms": 0.81, "density_g_per_cm3": 5.56, "volume_Å3_per_atom": 22.13, "magnetic_order": "none", "formation_energy_with_spin_orbit_eV_per_atom": -0.497, "band_gap_with_spin_orbit_eV": 0.0, "states_at_fermi_level_with_spin_orbit_per_eV_per_atom": 0.35, "dimensions_of_bonding": 3, "is_polar": true, "nearest_neighbours_Å": {"Cu–Sn": 2.65, "Ca–Cu": 3.1, "Ca–Sn": 3.17}, "neighbours": {"Ca1": "6 Sn (4 at 3.19 and 2 at 3.20 Å), 6 Cu at 3.39 Å and 2 Ca at 3.71 Å", "Ca2 and Ca3": "6 Cu at 3.10 to 3.41 Å, 6 Sn at 3.17 to 3.32 Å and 2 Ca at 3.71 to 3.80 Å", "Ca4": "6 Cu (2 at 3.11, 1 at 3.21 and 3 at 3.28 Å), 6 Sn at 3.19 to 3.29 Å and 2 Ca at 3.71 and 3.80 Å", "Cu1": "3 Sn (1 at 2.65 and 2 at 2.66 Å), 6 Ca at 3.10 to 3.39 Å and 1 Cu at 3.21 Å", "Cu2 and Cu3": "4 Sn at 2.66 to 2.88 Å and 6 Ca at 3.11 to 3.41 Å", "Sn1 and Sn2": "4 Cu at 2.65 to 2.88 Å and 6 Ca at 3.17 to 3.32 Å", "Sn3": "3 Cu (2 at 2.66 and 1 at 2.73 Å), 1 Sn at 2.99 Å and 6 Ca at 3.19 to 3.32 Å"}, "lowest_mixture_of_other_formulas": [{"formula": "Ca3CuSn3", "space_group": "C2/m", "share_of_atoms": 0.778, "formation_energy_eV_per_atom": -0.644, "structure_is_from": "Alexandria"}, {"formula": "Cu", "share_of_atoms": 0.222}], "energy_above_that_mixture_meV_per_atom": 4}, "structure": {"cell": {"a": 4.574, "b": 22.106, "c": 7.88}, "sites": [["Ca", "2a", 0, 0, 0], ["Ca", "2b", 0, 0.5, 0.0847], ["Ca", "4d", 0, 0.165, 0.083], ["Ca", "4d", 0, 0.3306, 0.0032], ["Cu", "4d", 0, 0.0725, 0.3789], ["Cu", "4d", 0, 0.2301, 0.71], ["Cu", "4d", 0, 0.3958, 0.3775], ["Sn", "4d", 0, 0.0998, 0.7064], ["Sn", "4d", 0, 0.2667, 0.381], ["Sn", "4d", 0, 0.4323, 0.7079]], "relaxed_in": "r²SCAN", "before_relaxation": {"source": "a calculated one from the Materials Project", "space_group": "Imm2", "cell": {"a": 4.579, "b": 22.107, "c": 7.885}, "sites": [["Ca", "2a", 0, 0, 0], ["Ca", "2b", 0, 0.5, 0.0848], ["Ca", "4d", 0, 0.1649, 0.0832], ["Ca", "4d", 0, 0.3306, 0.0033], ["Cu", "4d", 0, 0.0717, 0.3791], ["Cu", "4d", 0, 0.2306, 0.7099], ["Cu", "4d", 0, 0.396, 0.3773], ["Sn", "4d", 0, 0.0997, 0.7063], ["Sn", "4d", 0, 0.2669, 0.381], ["Sn", "4d", 0, 0.4323, 0.7081]]}}, "notes_on_the_results": {"notes": ["Learned potentials relaxed some other structures of this formula and put them higher, and DFT didn't calculate them. The nearest is in space group F-43m, and is estimated to lie about 125 meV per atom higher.", "The relaxed crystal is itself among the listed phases, one from the Materials Project, and the Materials Project or the COD lists a sample in its space group.", "No lower state came from starting with parallel spins."]}, "run_times": {"relaxation_and_ground_state": ["r²SCAN single point, 2 runs (18 atoms): 26 s (96 k-points, light settings) and 44 s (25 k-points, spin-polarised) on 4 vCPUs (AMD EPYC).", "r²SCAN single point, 3 runs (18 atoms): from 19 s (96 k-points, spin-polarised, light settings) to 25 s (240 k-points) on 16 vCPUs (AMD EPYC), summing to 64 s.", "r²SCAN relaxation (18 atoms, 135 k-points, 5 steps): 34 s on 16 vCPUs (AMD EPYC).", "r²SCAN single point with band energies (18 atoms, 135 k-points, bands at 156 k-points): 64 s on 16 vCPUs (AMD EPYC).", "r²SCAN single point with density of states (18 atoms, 64 k-points, 512-point k-mesh for the density of states): 33 s on 16 vCPUs (AMD EPYC).", "r²SCAN+SOC single point with density of states (18 atoms, 64 k-points, 512-point k-mesh for the density of states): 1.7 min on 16 vCPUs (AMD EPYC).", "Together these used 84 vCPU-minutes."]}}